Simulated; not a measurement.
{"formula": "FeCo3Ge", "space_group": "Cmcm", "property": "relaxed structure and formation energy", "method": {"name": "r²SCAN", "program": "dft", "known_error": "On magnetic metals in our tests, it missed measured formation enthalpies by 0.08 eV per atom and volumes by 2% on average. Its competing phases and elements may have used one too. Put on one zero, their energies agreed within 0.13 meV per atom in nine of ten, but about one magnetic run in fifty ended in another state."}, "notes": ["A learned potential took the relaxation's first steps, and DFT finished it. No distortion of lower symmetry was looked for, except any that an order of spins or orbitals brings, so the crystal may be unstable against one.", "The hull is built from a list of measured and predicted phases of these elements, in the same method. Most of those were relaxed by a learned potential and then loosely by DFT, which in a few left the potential's cell as it was.", "In our tests the cohesive energies of 22 transition metals missed by 0.4 eV per atom on average, and a compound carries its elements' errors in proportion.", "The states at the Fermi level are averaged over about 0.1 eV.", "A label such as Co1 counts that element's sites, in the structure's order.", "The formation energy is relative to ferromagnetic bcc Fe, ferromagnetic fcc Co (lower in r²SCAN than its usual form) and diamond Ge.", "Our list of phases has no other structure of this formula, so none was compared.", "r²SCAN puts the magnetic metals Cr, Fe and Co too low in energy beside many of their compounds, so one that has been made can seem unstable, most of all where that element is among its competing phases. In our tests, the formation energies of CoSb, Co₂P, Zr₂Co, HfCo₂, FeGe, FeSi and Cr₃Si lay about 0.1 to 0.2 eV per atom above measured ones, but those of Pt's alloys with Cr or Fe (CrPt₃, FePt, FePt₃ and Fe₃Pt) lay about as far below.", "r²SCAN can give a metal moments that are too large, or that the real one lacks, and can choose the wrong order."], "structure": {"cell": {"a": 4.002, "b": 14.262, "c": 4.012}, "sites": [["Fe", "4c", 0, 0.1481, 0.25], ["Co", "4c", 0, 0.55, 0.25], ["Co", "4c", 0, 0.7499, 0.25], ["Co", "4c", 0, 0.9496, 0.25], ["Ge", "4c", 0, 0.3491, 0.25]], "relaxed_in": "r²SCAN", "before_relaxation": {"source": "a calculated one from the Alexandria database", "space_group": "Cmcm", "cell": {"a": 4.018, "b": 14.318, "c": 4.021}, "sites": [["Fe", "4c", 0, 0.146, 0.25], ["Co", "4c", 0, 0.5527, 0.25], ["Co", "4c", 0, 0.7497, 0.25], ["Co", "4c", 0, 0.947, 0.25], ["Ge", "4c", 0, 0.349, 0.25]]}}, "values": {"formation_energy_eV_per_atom": -0.127, "energy_above_hull_meV_per_atom": 37, "cohesive_energy_eV_per_atom": 4.67, "band_gap_eV": 0.0, "states_at_fermi_level_per_eV_per_atom": 0.52, "unenhanced_sommerfeld_coefficient_mJ_per_K2_per_mol_of_atoms": 1.22, "density_g_per_cm3": 8.85, "volume_Å3_per_atom": 11.45, "magnetic_order": "ferromagnetic", "kind_of_order_is_decided_in_this_method": true, "net_moment_μB_per_formula_unit": 7.56, "dimensions_of_bonding": 3, "is_polar": false, "nearest_neighbours_Å": {"Fe–Co": 2.44, "Co–Ge": 2.45}, "neighbours": {"Fe": "9 Co (8 at 2.44 to 2.48 and 1 at 2.83 Å) and 5 Ge (4 at 2.83 and 1 at 2.87 Å)", "Co1": "2 Fe at 2.44 Å, 9 Co (4 at 2.46, 4 at 2.83 and 1 at 2.85 Å) and 3 Ge (2 at 2.47 and 1 at 2.87 Å)", "Co2": "4 Ge at 2.45 Å, 4 Fe (2 at 2.47 and 2 at 2.48 Å) and 6 Co (4 at 2.83 and 2 at 2.85 Å)", "Co3": "3 Fe (2 at 2.44 and 1 at 2.83 Å), 9 Co (4 at 2.46 to 2.47 and 5 at 2.83 to 2.85 Å) and 2 Ge at 2.46 Å", "Ge": "9 Co (8 at 2.45 to 2.47 and 1 at 2.87 Å) and 5 Fe (4 at 2.83 and 1 at 2.87 Å)"}, "lowest_mixture_of_other_formulas": [{"formula": "Co2FeGe", "space_group": "Fm-3m", "share_of_atoms": 0.8, "formation_energy_eV_per_atom": -0.205, "structure_is_from": "the Materials Project"}, {"formula": "Co", "share_of_atoms": 0.2}], "energy_above_that_mixture_meV_per_atom": 37}, "notes_on_the_results": {"notes": ["The relaxed crystal is itself among the listed phases, one from Alexandria."]}, "run_times": {"relaxation_and_ground_state": ["The learned potential PET-OMat, first guess at the structure, which DFT may not use (10 atoms): 10 s on 4 vCPUs (AMD EPYC).", "r²SCAN single point, 16 runs: from 16 s (10 atoms, 72 k-points, spin-polarised) to 98 s (20 atoms, 240 k-points, spin-polarised, light settings) on 4 vCPUs, summing to 11 min.", "r²SCAN single point, 16 runs (spin-polarised): from 9 s (10 atoms, 480 k-points, light settings) to 22 s (20 atoms, 396 k-points) on 16 vCPUs, summing to 4.0 min.", "r²SCAN relaxation, 3 runs (spin-polarised): from 20 s (20 atoms, 168 k-points, 6 steps) to 26 s (10 atoms, 336 k-points, 6 steps) on 16 vCPUs, summing to 70 s.", "r²SCAN relaxation (10 atoms, 768 k-points, spin-polarised, 4 steps): 62 s on 4 vCPUs (Intel Xeon 6975P-C).", "r²SCAN single point, with its SCF unconverged, 9 runs (spin-polarised, light settings): from 2.8 min to 15 min (both of those: 10 atoms, 400 k-points) on 4 vCPUs, summing to 73 min.", "r²SCAN single point, 9 runs (spin-polarised, light settings): from 60 s (10 atoms, 400 k-points) to 6.2 min (20 atoms, 240 k-points) on 16 vCPUs, summing to 27 min.", "r²SCAN single point, 2 runs (10 atoms, 400 k-points, spin-polarised, light settings): 69 s to 4.6 min each on 4 vCPUs.", "r²SCAN single point, 4 runs (spin-polarised, light settings): from 30 s (10 atoms, 400 k-points) to 3.1 min (20 atoms, 240 k-points) on one H100 GPU, summing to 5.0 min.", "r²SCAN single point (20 atoms, 200 k-points, spin-polarised, light settings): 2.3 min on 32 vCPUs (AMD EPYC).", "r²SCAN relaxation (10 atoms, 336 k-points, spin-polarised, 9 steps): 4.0 min on 16 vCPUs (AMD EPYC).", "r²SCAN single point with band energies (10 atoms, 768 k-points, bands at 302 k-points, spin-polarised): 31 s on 16 vCPUs (AMD EPYC).", "Together these used 17 vCPU-hours and 5.0 min of an H100."]}}